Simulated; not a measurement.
{"formula": "V7W6", "space_group": "R-3m", "property": "plasma frequency and Fermi velocity", "method": {"name": "r²SCAN", "program": "The DFT code and BoltzTraP2 26.3.1", "known_error": "In our tests on 28 metals, its plasma frequencies missed the measured ones by 13% in the median and were mostly too high, most of all in the magnets Fe and FeSn, at 1.7 and 2.6 times the measured."}, "notes": ["BoltzTraP2 interpolated the bands from 2317 irreducible k-points. The sums over the Fermi surface are at 300 K, without spin–orbit coupling. The plasma frequency is Drude's, unscreened. All electrons are taken to have one mean free path λ, which isn't calculated. Correlations that make electrons heavier are left out."], "structure": {"cell": {"a": 4.926, "c": 26.896}, "sites": [["V", "3a", 0, 0, 0], ["V", "18h", 0.1647, 0.8353, 0.7419], ["W", "6c", 0, 0, 0.1676], ["W", "6c", 0, 0, 0.3514], ["W", "6c", 0, 0, 0.4537]], "relaxed_in": "r²SCAN", "starting_structure": "a calculated one from the Open Quantum Materials Database"}, "values": {"plasma_frequency_eV": 2.78, "rms_fermi_velocity_1e5_m_per_s": 2.58, "resistivity_times_mean_free_path_1e-16_ohm_m2": 18.0, "lowest_plasma_frequency_eV": 2.49, "highest_plasma_frequency_eV": 2.91, "resistivity_times_mean_free_path_along_best_axis_1e-16_ohm_m2": 15.8, "resistivity_times_mean_free_path_along_worst_axis_1e-16_ohm_m2": 24.7}, "ground_state": {"method": "r²SCAN", "program": "dft", "energy_above_hull_meV_per_atom": 98, "magnetic_order": "none"}, "notes_on_the_results": {"notes": ["The plasma frequency is 2.91 eV in the ab plane and 2.49 along c, with a root mean square of 2.78. On their own k-mesh, these sums have 0.64 states per eV and atom at the Fermi level.", "The resistivity times λ is 15.8 × 10⁻¹⁶ Ω m² in the ab plane and 24.7 along c, with a harmonic mean of 18.0."]}, "run_times": {"this_property": ["r²SCAN single point with band energies (13 atoms, 256 k-points, bands at 50 k-points): 32 s on 4 vCPUs (Intel Xeon).", "r²SCAN single point with band energies, 10 runs (13 atoms, 256 k-points): from 7 s (bands at 132 k-points) to 50 s (bands at 826 k-points) on 16 vCPUs, summing to 4.8 min.", "BoltzTraP2, band interpolation and Boltzmann transport, 5 runs (13 atoms, 8 bands): from 4 s (50 irreducible k-points) to 34 s (2,317 irreducible k-points) on 4 vCPUs (AMD EPYC), summing to 52 s.", "Together these used 82 vCPU-minutes."]}}